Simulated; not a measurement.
{"formula": "Zr4CoGe", "space_group": "P4/mcc", "property": "magnetic ordering temperature, exchange couplings and magnons", "method": {"name": "r²SCAN linear response, with a classical Monte Carlo", "program": "The DFT code and UppASD 6.0.2"}, "notes": ["The spins are turned slightly, with all the electrons free to relax, and the energy is mapped on E = −Σ J e·e over pairs of unit vectors, so a positive J favours parallel spins.", "The Curie–Weiss temperature is much rougher than an ordering temperature, and can have the wrong sign where couplings compete.", "A coupling's neighbours are the number of such pairs that an atom of its first site has, on average.", "The remaining notes are on the crystal's structure and ground state.", "r²SCAN puts the magnetic metals Cr, Fe and Co too low in energy beside many of their compounds, so one that has been made can seem unstable, most of all where that element is among its competing phases."], "caution": "Some of these results are doubtful; see the notes after them.", "structure": {"cell": {"a": 6.521, "c": 5.457}, "sites": [["Zr", "8m", 0.1523, 0.3265, 0], ["Co", "2a", 0, 0, 0.25], ["Ge", "2c", 0.5, 0.5, 0.25]], "relaxed_in": "r²SCAN", "starting_structure": "a calculated one, made by putting other elements into a structure from the Materials Project or the Crystallography Open Database and relaxing it with the learned potential PET-OMat"}, "values": {"curie_temperature_K": 32, "mean_field_temperature_K": 35, "curie_weiss_temperature_K": 35, "model_keeps_the_order": true, "magnon_bandwidth_meV": 71, "mean_spins_by_hirshfeld_partitioning_μB": {"Co": 0.43}, "chief_couplings": [{"pair": "Co–Co", "distance_Å": 2.73, "neighbours": 2, "J_meV": 0.51}, {"pair": "Co–Co", "distance_Å": 5.46, "neighbours": 2, "J_meV": -0.32}, {"pair": "Co–Co", "distance_Å": 6.52, "neighbours": 4, "J_meV": -0.46}, {"pair": "Co–Co", "distance_Å": 7.07, "neighbours": 8, "J_meV": 0.38}, {"pair": "Co–Co", "distance_Å": 8.5, "neighbours": 8, "J_meV": 0.4}, {"pair": "Co–Co", "distance_Å": 9.62, "neighbours": 8, "J_meV": 0.17}, {"pair": "Co–Co", "distance_Å": 10.72, "neighbours": 8, "J_meV": 0.18}]}, "ground_state": {"method": "r²SCAN", "program": "dft", "energy_above_hull_meV_per_atom": 73, "magnetic_order": "ferrimagnetic", "kind_of_order_is_decided_in_this_method": false}, "notes_on_the_results": {"notes": ["In this calculation it is a metal. The spins of Co are given the atoms' own moments, by Hirshfeld's partitioning, since the DFT code's figure for the moment that turns with each is much smaller, or of the other sign. The magnons depend on that choice, and are rough.", "All of one atom's couplings add up to: Co +9.02 meV. The model fades them out between 12 and 24 Å, and each sum is of the faded ones, though the chief couplings are given whole. Couplings that aren't listed change these sums markedly.", "In the model this order is stable against every small turn, so no spiral, canting or other order lies lower.", "Moments this small change their size as they turn, which the model leaves out, so the temperatures may be wrong by a factor of two or more. Couplings that oppose this order cancel 31% of those that favour it. The Monte Carlo's figure is sensitive to errors in that share.", "The magnons are from linear spin-wave theory without anisotropy, and the stiffness D of ħω = Dq² is 7200 meV Å², the geometric mean of three principal values that run from 5900 to 11000. That is an exchange stiffness A of 1.00 pJ/m. The stiffness is for the crystal's own net moment, which is 0.09 times the sum of the model's spins. With the two so far apart, neither stiffness is given as a value. The higher magnons would be broadened by the electrons' spin flips. The model holds these small moments at a fixed size, so its magnons may be far off.", "The response is on a k-mesh of 432 points, with a smearing of 0.1 eV.", "A metal's distant couplings converge slowly. In our test on 142 metals of up to 16 atoms, by the force theorem, a k-mesh 1.5 times as fine, with the couplings faded out by 36 Å, changed the mean-field temperature by a median 1%. It changed those stiffnesses and magnon speeds that we would give as values by a median 3%, and one in ten by over 14%, and it reversed the order's stability against small turns in 9 of the metals.", "The remaining notes are on the crystal's structure and ground state.", "The magnetic order is undecided, since the lowest states are too close to rank with confidence. DFT often gives a metal weak moments that the real one lacks, so this one's may not be real."]}, "run_times": {"this_property": ["r²SCAN single point (12 atoms, 72 k-points, spin-polarised, light settings): 10 s on 4 vCPUs (Intel Xeon).", "r²SCAN single point with exchange couplings (12 atoms, 432 k-points, spin-polarised): 15 min on 16 vCPUs (Intel Xeon).", "UppASD, classical Heisenberg Monte Carlo temperature scan with the model's ground state and spin waves (2 spins and 500 couplings per cell, supercells of some thousands of spins): 3.1 min on 2 vCPUs (AMD EPYC).", "Together these used 4.1 vCPU-hours."]}}